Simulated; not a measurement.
{"formula": "MgScNpO6", "space_group": "P-31c", "property": "orbital make-up of the electronic states", "method": {"name": "r²SCAN, with Löwdin's projections of the states", "program": "our DFT code", "known_error": "In our tests on 61 crystals, our DFT code and VASP agreed within 0.05 eV on a centre and 1 point on a share nine times in ten, but another choice of orbitals often changes a share by 10 to 60% of itself, and typically moves a centre by 0.1 eV, or by 0.3 for an early metal's d and 0.7 for a metal's p."}, "notes": ["Our DFT code projects the states on free atoms' orbitals, made orthogonal by Löwdin's method, and our own script averages over energy, so counts and shares are approximate.", "A shell's centre is the mean energy of the middle 80% of its filled states, over all its element's atoms, and its marks are the means around their 10% and 90% points. Its count includes its share of the bonds, so a formally empty shell has one too.", "What a shell has below the lowest energy that is counted, as in the 2s bands of N, O and F, is left out, so its count can be short.", "Energies are from the valence-band top, and states are counted down to −12 eV. A shell may have gaps between its marks, so its centre is a mean and needn't be a level. Weight in a distant band can pull a mark far out, and the centre too.", "In reality the 5f states of Np are much changed by spin–orbit coupling and by correlation, which are left out, so their figures are only a rough guide.", "The shares of the highest filled and the lowest empty state are means over any states that are degenerate with them. Those within 0.3 eV can differ, since a flatter band nearby can outweigh that state.", "The rest of the states lies in shells that aren't named, such as most elements' outer s, or in no orbital, as between the atoms. Most metals' empty p shells aren't projected on, so their neighbours' counts and shares take in part of that weight.", "The d shells of Sc and Np are wide enough to take in part of the neighbours' states, so their weight in the filled states can be too high.", "The remaining notes are on the crystal's structure and ground state.", "Where empty 5f levels set the gap, that in r²SCAN can be far narrower than a hybrid functional's, and we haven't tested it against measurement.", "With spin–orbit coupling a gap in r²SCAN is usually too narrow, so it needn't be nearer the real one than the gap without."], "structure": {"cell": {"a": 5.262, "c": 9.084}, "sites": [["Mg", "2c", "1/3", "2/3", 0.25], ["Sc", "2b", 0, 0, 0], ["Np", "2d", "2/3", "1/3", 0.25], ["O", "12i", 0.0099, 0.3432, 0.6319]], "relaxed_in": "r²SCAN", "starting_structure": "a calculated one from the Alexandria database"}, "values": {"filled_shells": {"Sc 3d": {"electrons_per_atom": 1.1, "centre_eV": -2.67, "lower_mark_eV": -4.1, "upper_mark_eV": -0.7}, "Np 6d": {"electrons_per_atom": 1.7, "centre_eV": -3.65, "lower_mark_eV": -4.5, "upper_mark_eV": -2.1}, "Np 5f": {"electrons_per_atom": 3.5, "centre_eV": -2.12, "lower_mark_eV": -3.4, "upper_mark_eV": -0.6}, "O 2p": {"electrons_per_atom": 4.7, "centre_eV": -2.21, "lower_mark_eV": -4.0, "upper_mark_eV": -0.5}}, "shares_within_0.3_eV_of_the_valence_band_top_percent": {"O 2p": 85, "Np 5f": 7, "Sc 3d": 1, "Np 6d": 1, "the rest": 6}, "shares_within_0.3_eV_of_the_conduction_band_bottom_percent": {"Np 5f": 98, "O 2p": 2}, "shares_of_the_highest_filled_state_percent": {"O 2p": 95, "the rest": 5}, "shares_of_the_lowest_empty_state_percent": {"Np 5f": 99}}, "ground_state": {"method": "r²SCAN", "program": "our DFT code", "energy_above_hull_meV_per_atom": 100, "magnetic_order": "none"}, "run_times": {"this_property": ["Our DFT code, r²SCAN single point with density of states (18 atoms, 108 k-points, 864-point k-mesh for the density of states): 18 s on 16 vCPUs (Intel Xeon)."]}}